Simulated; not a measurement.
{"property": "core-level binding energies and their shifts (XPS)", "surface": "bare β-Ga₂O₃(010)", "species": "HfCp(NMe2)3 ((cyclopentadienyl)tris(dimethylamido)hafnium), adsorbed whole. Its Hf is bonded to 2 O of the surface; 3 of its N are each bonded to 1 Ga of the surface. Within the adsorbate 3 Hf–C bonds opened. Within the slab 1 Ga–O bond opened.", "structure_from": "r²SCAN+rVV10 in our DFT code relaxed it, after a search with a learned potential. It's a structure in which the adsorbate stays whole, but not the lowest. In that functional it lies at -4.42 eV from the clean slab and the free adsorbate.", "series": ["Core levels after adsorption of compounds of Hf on bare β-Ga₂O₃(010), changing the ligands", "Core levels after adsorption of HfCp(NMe2)3 on bare oxides, changing the oxide", "Core levels after adsorption of HfCp(NMe2)3 on β-Ga₂O₃(010), changing how the surface is ended"], "slab": "The slab was cut from the bulk crystal, with 6 planes, of which the lowest 2 are held. Its back is bare and relaxed. Here its cell has 48 Ga, 72 O, Hf, 11 C, 23 H and 3 N in all, on 1.37 nm², which makes 0.73 of the added species per nm². The clean face is metastable, as a rearranged form of a slab of 120 atoms lies about 1.2 eV lower in r²SCAN+rVV10.", "definition": "A binding energy is the energy that takes one electron out of that atom's core shell, with the other electrons relaxed and the nuclei held, as in the main line of an X-ray photoelectron spectrum (XPS). It counts from the clean face's vacuum level, with the substrate's own lines held where they are on the clean face, as spectra are aligned in practice. A measured spectrum counts from the sample's Fermi level, and so lies several eV lower, so it's the distances between the lines here, the substrate's included, that compare with one. A shift is this line less the other, so that a positive one is a higher binding energy. Its initial-state part is the change in the depth of the shell's Kohn–Sham level without a hole, and its final-state part is the rest, which is negative where the hole is better screened. Satellites, multiplets and vibrations are left out.", "method": "Plane-wave PAW DFT in VASP 6.6.1, in r²SCAN, HSE06 and PBEsol, all on that one structure, with a cutoff of 450 eV, real-space projectors, Gaussian smearing of 0.05 eV, the Γ point, and the Coulomb kernel cut off across the vacuum. The PAW files are Ga_d, O, Hf_sv_GW, C, H and N_GW. Each energy is the difference of two self-consistent total energies, with and without the hole (ΔSCF). The hole is spherical and has no spin, and the rest of the core is frozen. The runs have no spin. The electron leaves the slab. Our own classical correction turns the thin slab, with a hole in every cell, into a thick solid with one hole. It treats the hole as a charge in a layered dielectric (after Komsa and Pasquarello, Phys. Rev. Lett. 110, 095505, 2013), whose permittivity is the slab's own answer to a field in r²SCAN. With a hole the bands' fillings are held, with few or no empty bands, so VASP's warnings of too few bands and of their order are expected. The energy is minimised until a step gains under 3 meV, or for at most 16 steps (twice, if those still gain over 30), in PBEsol from the ground state's orbitals, and then in each other functional from the last one's. That aims at the state which grows out of the ground state, though where the hole pulls an empty level down, electrons can drift into it. Charges are Bader's, from critic2, and count the hole's own. They're only a rough guide to a shift, since a hole makes its atom's basin swell, and the border between two atoms of one element moves easily. So a species' gain of Bader electrons overstates what the hole draws from the slab, most of all where its atom is bonded to the surface. A bond here is a distance within about 0.4 Å of the sum of two covalent radii.", "scale": "The calculation gives only differences, so each functional is made to match one measured line of each element, which no shift depends on: Hf 4f7/2 at 14.2 eV from the Fermi level in hafnium (as given by the X-Ray Data Booklet), with HSE06 made to match r²SCAN on HfCl4 gas instead; N 1s at 405.52 eV in NH3 gas (as given by Jana and Herbert, 2023); C 1s at 290.84 eV in CH4 gas (as given by Wang and Chong, 2025); Ga 2p3/2 at 1116.4 eV from the Fermi level in gallium (as given by the X-Ray Data Booklet), with HSE06 made to match r²SCAN on GaMe3 gas instead; O 1s at 539.9 eV in H2O gas (as given by Ozaki et al., 2016). ", "known_errors": "Our lab check was on OH, water and small molecules on oxides, half of them on TiO₂. r²SCAN missed 14 measured shifts between two lines of one element in one sample by 0.30 eV on average, or 11% of their mean size (HSE06 by 0.31 eV and PBEsol by 0.29 eV), and by 1.1 at most, and had the right sign in 14 of the 14 of 0.2 eV or more. It missed 4 distances between lines of unlike elements by 0.34 eV on average, or 0.16% (HSE06 by 0.26 eV and PBEsol by 0.53 eV), and by 0.5 at most. That met our own marks. It had no case like this one, with such a species on this sort of substrate, so these values' errors may be larger. A transition metal's own line in a compound is less sure: r²SCAN missed 6 measured shifts of Ti, Cr, Fe and Co between gases by 0.45 eV on average, or 18% (HSE06 by 0.30 eV). The scale of Hf and Ga is set in a metallic crystal, and carries over to other materials less well. On such scales r²SCAN's binding energies of gases were off from measurements by -0.1 to +0.1 eV for Sn, -1.2 to -0.3 eV for Ti, -1.1 to -0.3 eV for Cr, +0.3 to +0.4 eV for Fe and +0.2 to +0.9 eV for Co (at most 0.3%), and no other element was tested. A distance between such a line and another element's has that error too, and shifts between like compounds should be surer. On the molecules by which we chose the PAW files, r²SCAN's shifts differed on average from those of all-electron PySCF, whose whole core relaxes, by 0.04 eV for Hf (2%; 3 molecules; 0.25 eV in the final-state part alone), 0.04 eV for N (1%; 8 molecules; 0.02 eV in the final-state part alone), 0.05 eV for C (1%; 10 molecules; 0.03 eV in the final-state part alone), 0.04 eV for Ga (2%; 4 molecules; 0.29 eV in the final-state part alone) and 0.03 eV for O (2%; 8 molecules; 0.05 eV in the final-state part alone). In tests on a few insulators and semiconductors, a line moved by 0.03 eV on average and 0.16 at most with the holes twice as far apart, at the same coverage (21 holes, in PBEsol); by 0.03 eV on average and 0.10 at most with a thicker slab (9 holes, in PBEsol); by 0.01 eV on average and 0.08 at most with a finer k-mesh (15 holes, in PBEsol); by 0.03 eV on average and 0.13 at most with a cutoff of 600 eV and exact projectors (9 holes, in r²SCAN). Between our thin slabs of one compound, the distance of the substrate's own lines from each other varies by up to about 0.4 eV (0.7 in SrTiO₃). No shift of a surface species from a free molecule was checked against measurements, and such a one also has the error of the face's vacuum level. The lines are for this coverage, and include the field of the species in the other cells. In three PBEsol tests outside metals, a quarter of the coverage moved a line by 0.14 to 0.37 eV, or 14 to 27% of the species' change to the vacuum level. A line also depends on its structure: bonds 0.02 Å shorter moved one molecule's Hf 4f by 0.22 eV.", "doubts_on_the_structure": ["It counts as whole, but has 4 Hf–C and 1 Hf–N bonds stretched by over 18%, and so has gone part of the way to a reaction."], "substrate": {"about": "Its own lines are of a hole on one atom near the clean slab's middle, which is only 4 Å under its outermost atoms, moved by their initial-state shifts to the mean of that element's atoms there.", "binding_energy_eV": {"Ga 2p3/2": {"r²SCAN": 1123.11, "HSE06": 1123.21, "PBEsol": 1122.89}, "O 1s": {"r²SCAN": 536.34, "HSE06": 536.29, "PBEsol": 536.42}}, "standard_deviation_of_those_atoms'_levels_in_r²SCAN_eV": {"Ga": 0.11, "O": 0.21}, "electronic_permittivity_in_the_slab's_middle_in_r²SCAN": 3.9, "change_of_the_vacuum_level_from_the_clean_face's_in_r²SCAN_eV": -0.67}, "lines": [{"line": "Hf 4f7/2", "atom": "Hf1", "which_is": "Hf in HfCp(NMe2)3, bonded to 3 N and C, and to 2 O of the surface", "atoms_like_it_with_itself": 1, "bond_lengths_ang": {"N": [2.2, 2.27, 2.51], "C": [2.41], "surface O": [2.02, 2.09]}, "height_over_the_clean_face's_outermost_heavy_atom_ang": 1.6, "binding_energy_eV": {"r²SCAN": 22.49, "HSE06": 22.53, "PBEsol": 22.16}, "shifts": [{"from": "free HfCp(NMe2)3's Hf bonded to 3 N and 5 C", "eV": {"r²SCAN": 2.05, "HSE06": 2.14, "PBEsol": 1.99}, "initial-state_part_in_r²SCAN_eV": 3.03, "final-state_part_in_r²SCAN_eV": -0.98}], "in_r²SCAN": {"bader_charge_without_and_with_the_hole_e": [2.48, 2.44], "species'_gain_of_bader_electrons_with_the_hole": 0.39, "correction_for_the_hole's_images_already_included_eV": 2.6}}, {"line": "N 1s", "atom": "N2", "which_is": "N in HfCp(NMe2)3, bonded to 2 C and Hf, and to Ga of the surface", "atoms_like_it_with_itself": 2, "bond_lengths_ang": {"C": [1.47, 1.48], "Hf": [2.51], "surface Ga": [1.94]}, "height_over_the_clean_face's_outermost_heavy_atom_ang": 1.9, "binding_energy_eV": {"r²SCAN": 404.4, "HSE06": 404.47, "PBEsol": 404.57}, "shifts": [{"from": "free HfCp(NMe2)3's N bonded to 2 C and Hf (the mean of 3 such atoms, at 402.88 eV in r²SCAN, which lie from 402.71 to 402.98)", "eV": {"r²SCAN": 1.53, "HSE06": 1.6, "PBEsol": 1.49}, "initial-state_part_in_r²SCAN_eV": 2.56, "final-state_part_in_r²SCAN_eV": -1.03}], "in_r²SCAN": {"bader_charge_without_and_with_the_hole_e": [-1.27, -1.19], "species'_gain_of_bader_electrons_with_the_hole": 0.29, "correction_for_the_hole's_images_already_included_eV": 2.56}}, {"line": "N 1s", "atom": "N3", "which_is": "N in HfCp(NMe2)3, bonded to 2 C and Hf, and to Ga of the surface", "atoms_like_it_with_itself": 1, "bond_lengths_ang": {"C": [1.49, 1.5], "Hf": [2.2], "surface Ga": [2.02]}, "height_over_the_clean_face's_outermost_heavy_atom_ang": 1.7, "binding_energy_eV": {"r²SCAN": 404.78, "HSE06": 404.89, "PBEsol": 404.92}, "shifts": [{"from": "free HfCp(NMe2)3's N bonded to 2 C and Hf (the mean of 3 such atoms, at 402.88 eV in r²SCAN, which lie from 402.71 to 402.98)", "eV": {"r²SCAN": 1.91, "HSE06": 2.01, "PBEsol": 1.84}, "initial-state_part_in_r²SCAN_eV": 2.98, "final-state_part_in_r²SCAN_eV": -1.07}], "in_r²SCAN": {"bader_charge_without_and_with_the_hole_e": [-1.26, -1.19], "species'_gain_of_bader_electrons_with_the_hole": 0.28, "correction_for_the_hole's_images_already_included_eV": 2.54}}, {"line": "C 1s", "atom": "C4", "which_is": "C in HfCp(NMe2)3, bonded to 3 H and N", "atoms_like_it_with_itself": 1, "bond_lengths_ang": {"H": [1.09, 1.09, 1.09], "N": [1.49]}, "height_over_the_clean_face's_outermost_heavy_atom_ang": 2.3, "binding_energy_eV": {"r²SCAN": 290.5, "HSE06": 290.52, "PBEsol": 290.46}, "shifts": [{"from": "free HfCp(NMe2)3's C bonded to 3 H and N", "eV": {"r²SCAN": -0.25, "HSE06": -0.24, "PBEsol": -0.27}, "initial-state_part_in_r²SCAN_eV": 0.83, "final-state_part_in_r²SCAN_eV": -1.08}], "in_r²SCAN": {"bader_charge_without_and_with_the_hole_e": [0.23, -0.84], "species'_gain_of_bader_electrons_with_the_hole": 0.17, "correction_for_the_hole's_images_already_included_eV": 2.59}}, {"line": "C 1s", "atom": "C5", "which_is": "C in HfCp(NMe2)3, bonded to 3 H and N", "atoms_like_it_with_itself": 5, "bond_lengths_ang": {"H": [1.08, 1.09, 1.09], "N": [1.49]}, "height_over_the_clean_face's_outermost_heavy_atom_ang": 2.6, "binding_energy_eV": {"r²SCAN": 291.36, "HSE06": 291.4, "PBEsol": 291.31}, "shifts": [{"from": "free HfCp(NMe2)3's C bonded to 3 H and N", "eV": {"r²SCAN": 0.61, "HSE06": 0.64, "PBEsol": 0.58}, "initial-state_part_in_r²SCAN_eV": 1.59, "final-state_part_in_r²SCAN_eV": -0.98}], "in_r²SCAN": {"bader_charge_without_and_with_the_hole_e": [0.28, -0.82], "species'_gain_of_bader_electrons_with_the_hole": 0.19, "range_of_the_like_atoms'_initial-state_shifts_from_this_one_eV": [-0.29, 0.45], "correction_for_the_hole's_images_already_included_eV": 2.62}}, {"line": "C 1s", "atom": "C6", "which_is": "C in HfCp(NMe2)3, bonded to H, 2 C and Hf", "atoms_like_it_with_itself": 1, "bond_lengths_ang": {"H": [1.09], "C": [1.45, 1.46], "Hf": [2.41]}, "height_over_the_clean_face's_outermost_heavy_atom_ang": 4.0, "binding_energy_eV": {"r²SCAN": 289.37, "HSE06": 289.41, "PBEsol": 289.5}, "shifts": [{"from": "free HfCp(NMe2)3's C bonded to H, 2 C and Hf", "eV": {"r²SCAN": -0.59, "HSE06": -0.65, "PBEsol": -0.52}, "initial-state_part_in_r²SCAN_eV": 0.29, "final-state_part_in_r²SCAN_eV": -0.88}], "in_r²SCAN": {"bader_charge_without_and_with_the_hole_e": [-0.43, -1.32], "species'_gain_of_bader_electrons_with_the_hole": 0.23, "correction_for_the_hole's_images_already_included_eV": 2.81}}, {"line": "C 1s", "atom": "C7", "which_is": "C in HfCp(NMe2)3, bonded to H and 2 C", "atoms_like_it_with_itself": 4, "bond_lengths_ang": {"H": [1.08], "C": [1.37, 1.43]}, "height_over_the_clean_face's_outermost_heavy_atom_ang": 5.4, "binding_energy_eV": {"r²SCAN": 289.28, "HSE06": 289.34, "PBEsol": 289.35}, "shifts": [{"from": "free HfCp(NMe2)3's C bonded to H, 2 C and Hf", "eV": {"r²SCAN": -0.64, "HSE06": -0.68, "PBEsol": -0.62}, "initial-state_part_in_r²SCAN_eV": 0.15, "final-state_part_in_r²SCAN_eV": -0.79}], "in_r²SCAN": {"bader_charge_without_and_with_the_hole_e": [-0.01, -1.24], "species'_gain_of_bader_electrons_with_the_hole": 0.21, "range_of_the_like_atoms'_initial-state_shifts_from_this_one_eV": [-0.08, 0.15], "correction_for_the_hole's_images_already_included_eV": 2.89}}, {"line": "Ga 2p3/2", "atom": "Ga8", "which_is": "surface Ga bonded to 3 O, and to N of the species", "atoms_like_it_with_itself": 3, "bond_lengths_ang": {"O": [1.79, 1.92, 1.94], "species N": [1.98]}, "height_over_the_clean_face's_outermost_heavy_atom_ang": -0.2, "binding_energy_eV": {"r²SCAN": 1122.99, "HSE06": 1123.07, "PBEsol": 1122.77}, "shifts": [{"from": "the substrate's own line", "eV": {"r²SCAN": -0.12, "HSE06": -0.14, "PBEsol": -0.12}, "initial-state_part_in_r²SCAN_eV": 0.13, "final-state_part_in_r²SCAN_eV": -0.25}], "in_r²SCAN": {"bader_charge_without_and_with_the_hole_e": [1.82, 2.15], "range_of_the_like_atoms'_initial-state_shifts_from_this_one_eV": [-0.24, 0.22], "correction_for_the_hole's_images_already_included_eV": 2.4}}, {"line": "O 1s", "atom": "O9", "which_is": "surface O bonded to 2 Ga, and to Hf of the species", "atoms_like_it_with_itself": 2, "bond_lengths_ang": {"Ga": [1.88, 1.95], "species Hf": [2.02]}, "height_over_the_clean_face's_outermost_heavy_atom_ang": -0.1, "binding_energy_eV": {"r²SCAN": 536.43, "HSE06": 536.41, "PBEsol": 536.52}, "shifts": [{"from": "the substrate's own line", "eV": {"r²SCAN": 0.09, "HSE06": 0.11, "PBEsol": 0.1}, "initial-state_part_in_r²SCAN_eV": 0.28, "final-state_part_in_r²SCAN_eV": -0.19}], "in_r²SCAN": {"bader_charge_without_and_with_the_hole_e": [-1.28, -0.78], "range_of_the_like_atoms'_initial-state_shifts_from_this_one_eV": [0.0, 0.14], "correction_for_the_hole's_images_already_included_eV": 2.44}}], "agreement_of_the_functionals": {"shifts_whose_sign_they_agree_on": 8, "shifts_whose_sign_they_disagree_on": 0, "other_shifts_within_0.1_eV_of_zero_in_one_or_more": 1, "their_mean_span": "0.08 eV, or 10% of the shifts' mean size"}, "clean_face's_top_atoms'_binding_energies_in_r²SCAN_eV": ["O bonded to 2 Ga, 0.0 Å deep: 535.48", "Ga bonded to 3 O, 0.4 Å deep: 1123.61", "O bonded to 3 Ga, 0.0 Å deep: 536.66", "Ga bonded to 4 O, 0.4 Å deep: 1123.31", "Ga bonded to 6 O, 1.5 Å deep: 1123.10", "O bonded to 4 Ga, 1.7 Å deep: 536.50", "Ga bonded to 4 O, 1.5 Å deep: 1122.93", "O bonded to 3 Ga, 1.7 Å deep: 536.18"], "structure": {"about": "In Å, with z along the outward normal. The atoms with lines are numbered, and the rest of the species and the slab's nearest atoms follow.", "cell_ang": [[11.595, 0.0, 0.0], [-2.913, 11.854, 0.0], [0.0, 0.0, 24.0]], "atoms": ["Hf1 0.00 0.00 0.00", "N2 2.35 0.84 0.29", "N3 -0.79 2.06 0.09", "C4 -0.17 -3.10 0.72", "C5 -0.27 3.06 1.07", "C6 0.11 0.08 2.40", "C7 -1.56 -0.60 3.83", "Ga8 -1.44 -2.62 -1.77", "O9 1.12 -0.33 -1.65", "C -0.47 -1.51 3.97", "C 0.55 -1.09 3.15", "C -1.22 0.37 2.93", "H -2.51 -0.66 4.36", "H -0.46 -2.38 4.60", "H 1.51 -1.58 3.05", "H 0.82 0.91 2.28", "H -1.82 1.24 2.69", "N -0.98 -2.04 0.07", "C -2.34 -2.06 0.71", "H -0.20 -2.96 1.80", "H -0.55 -4.08 0.44", "H 0.86 -3.05 0.37", "H -3.01 -1.34 0.23", "H -2.79 -3.06 0.59", "H -2.25 -1.83 1.77", "C 2.90 2.06 0.90", "C 2.95 -0.32 1.00", "H 2.64 2.93 0.31", "H 2.55 2.18 1.93", "H 4.00 1.99 0.94", "H 4.02 -0.38 0.82", "H 2.77 -0.22 2.07", "H 2.50 -1.26 0.66", "C -2.28 1.99 0.24", "H -2.60 2.66 1.05", "H -2.81 2.38 -0.63", "H -2.63 0.99 0.53", "H -0.79 4.01 0.92", "H 0.79 3.22 0.90", "H -0.43 2.73 2.10", "O -1.63 -4.39 -1.60", "Ga 2.76 0.59 -1.59", "O -0.23 -2.11 -3.17", "O -2.83 -2.14 -3.04", "Ga -0.06 -0.09 -3.18", "Ga -0.26 2.95 -1.64", "O -1.40 -0.06 -1.56", "O -4.32 3.76 -1.65", "O -1.69 4.10 -1.73", "O 1.26 -4.21 -1.64", "Ga -3.07 0.44 -1.96", "O 1.35 3.69 -1.52", "O 4.25 -0.48 -1.70", "O 4.08 4.08 -1.54", "O -2.93 1.75 -3.22", "O -4.67 -0.10 -1.57", "Ga -3.15 3.68 -3.10", "O -0.21 1.83 -3.14", "O -4.52 -4.23 -1.55", "Ga -1.71 -2.26 -4.73", "Ga -1.62 -5.27 -3.13", "O 2.79 1.72 -3.04", "O 1.17 -0.12 -4.64", "O 2.85 -2.18 -3.36"]}, "run_times": ["the ground state of a slab in VASP, in PBEsol and then r²SCAN and then HSE06, with its answer to a field (158 atoms): 5,978 s on 16 vCPUs (AMD EPYC).", "a core hole of a slab in VASP, in PBEsol and then r²SCAN and then HSE06, 9 runs (158 atoms): 1,947 to 3,182 s each on 16 vCPUs (AMD EPYC, Intel Xeon)."]}